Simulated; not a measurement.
{"formula": "La3Ir4Si4", "space_group": "Immm", "property": "orbital make-up of the electronic states", "method": {"name": "r²SCAN, with Löwdin's projections of the states", "program": "our DFT code", "known_error": "In our tests on 61 crystals, our DFT code and VASP agreed within 0.05 eV on a centre and 1 point on a share nine times in ten, but another choice of orbitals often changes a share by 10 to 60% of itself, and typically moves a centre by 0.1 eV, or by 0.3 for an early metal's d and 0.7 for a metal's p."}, "notes": ["Our DFT code projects the states on free atoms' orbitals, made orthogonal by Löwdin's method, and our own script averages over energy, so counts and shares are approximate.", "A shell's centre is the mean energy of the middle 80% of its filled states, over all its element's atoms, and its marks are the means around their 10% and 90% points. Its count includes its share of the bonds, so a formally empty shell has one too.", "Energies are from the Fermi level, and states are counted down to −12 eV, or −17 for La 5d and Si 3p. A shell may have gaps between its marks, so its centre is a mean and needn't be a level. Weight in a distant band can pull a mark far out, and the centre too.", "Densities of states are of both spins, and are converged to about 5%, except beside narrow peaks and in dips. Those at the Fermi level are averaged over about 0.1 eV, so beside a steep edge they take in its tail.", "The rest of the states lies in shells that aren't named, such as most elements' outer s, or in no orbital, as between the atoms. Most metals' empty p shells aren't projected on, so their neighbours' counts and shares take in part of that weight.", "The d shell of La is wide enough to take in part of the neighbours' states, so its weight in the filled states and at the Fermi level can be too high.", "The f shell of La is empty in the free atom, so its count is mixed in from other states, and its weight in the filled states and at the Fermi level depends much on the projection.", "These states are calculated without spin–orbit coupling, which would split Ir 5d."], "values": {"filled_shells": {"La 5d": {"electrons_per_atom": 2.1, "centre_eV": -2.96, "lower_mark_eV": -7.7, "upper_mark_eV": -0.5}, "La 4f": {"electrons_per_atom": 0.2, "centre_eV": -2.05, "lower_mark_eV": -5.0, "upper_mark_eV": -0.3}, "Ir 5d": {"electrons_per_atom": 8.1, "centre_eV": -3.14, "lower_mark_eV": -5.5, "upper_mark_eV": -1.5}, "Si 3p": {"electrons_per_atom": 2.8, "centre_eV": -3.71, "lower_mark_eV": -7.2, "upper_mark_eV": -0.8}}, "states_at_the_fermi_level_per_eV_per_atom": 0.5, "mean_states_per_eV_per_atom_in_ranges_from_the_fermi_level": {"−1.5 to 0 eV": 0.5, "−0.3 to 0 eV": 0.43, "0 to 0.3 eV": 0.61, "0 to 1.5 eV": 0.59}, "shares_at_the_fermi_level_percent": {"La 5d": 31, "Si 3p": 28, "Ir 5d": 26, "La 4f": 5, "the rest": 10}, "states_at_the_fermi_level_per_eV_per_atom_of_its_element": {"La 5d": 0.57, "La 4f": 0.087, "Ir 5d": 0.36, "Si 3p": 0.39}}, "structure": {"cell": {"a": 4.14, "b": 4.207, "c": 24.754}, "sites": [["La", "2a", 0, 0, 0], ["La", "4j", 0.5, 0, 0.1442], ["Ir", "4i", 0, 0, 0.2494], ["Ir", "4j", 0.5, 0, 0.3995], ["Si", "4i", 0, 0, 0.4512], ["Si", "4j", 0.5, 0, 0.3006]], "relaxed_in": "r²SCAN", "starting_structure": "a calculated one, made by putting other elements into a structure from the Materials Project or the Crystallography Open Database and relaxing it with the learned potential PET-OMat"}, "ground_state": {"method": "r²SCAN", "program": "our DFT code", "energy_above_hull_meV_per_atom": 31, "magnetic_order": "none"}, "notes_on_the_results": {"notes": ["Within 1.5 eV of the Fermi level the density of states, per eV and atom and averaged over about 0.1 eV, is highest (0.88) at +1.10 eV. It stays above half of that from −0.13 to +1.33 eV. Within 1.5 eV of the Fermi level it is lowest (0.28) at the upper end of that range."]}, "run_times": {"this_property": ["Our DFT code, r²SCAN single point with density of states (11 atoms, 9×9×9 k-mesh, 16×16×16 k-mesh for the density of states): 64 s on 16 vCPUs (AMD EPYC)."]}}